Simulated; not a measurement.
{"formula": "C12H12Cl2CuN8O8", "space_group": "C2/m", "property": "electric field gradients and quadrupole couplings", "method": {"name": "r²SCAN+rVV10", "program": "dft", "known_error": "In our tests on 74 crystals, none a known magnet or with a U, 83 quadrupole couplings lay typically 10% from the measured ones, but small ones can be far off, and in four salts with nearly degenerate d orbitals Fe's Mössbauer splittings were mostly 1.6 to 3 times too large."}, "notes": ["The gradients are for atoms at rest. Vzz is the tensor's principal value of largest size. A coupling is the size of eQVzz/h, for the isotope's tabulated quadrupole moment Q (Stone, IAEA, INDC(NDS)-0833, 2021). A site's number counts its element's sites in the structure's order.", "The gradients are those of the magnetic state, whose order, uneven filling of the orbitals or slight distortion can give a site a gradient or an asymmetry that the structure's symmetry forbids. Where it makes a site's atoms differ, the largest is given. An NQR line leaves out the hyperfine field of that order, which would split it.", "Our tests had no ²H, and no ¹⁴N in a molecule. Where water or a CH₃, NH₃ or NH₄ group turns, a measured coupling is an average, and can be far smaller.", "The remaining notes are on the crystal's structure and ground state.", "Without a U, the gap in r²SCAN+rVV10 of a compound with moments on an open d shell can be several times too narrow.", "r²SCAN+rVV10 can choose the wrong magnetic order, or give one to a crystal that really has none."], "caution": "Some of these results are doubtful; see the notes after them.", "structure": {"cell": {"a": 12.655, "b": 10.387, "c": 7.372, "beta": 117.67}, "sites": [["Cu", "2a", 0, 0, 0], ["C", "8j", 0.0528, 0.2509, 0.2591], ["C", "8j", 0.1114, 0.0691, 0.4207], ["C", "8j", 0.1468, 0.1634, 0.5671], ["O", "4i", 0.406, 0, 0.3165], ["O", "4i", 0.368, 0, -0.03], ["O", "8j", 0.2401, 0.1142, 0.0678], ["N", "8j", 0.0534, 0.1254, 0.229], ["N", "8j", 0.1091, 0.2764, 0.4608], ["H", "8j", 0.0131, 0.3247, 0.1447], ["H", "8j", 0.1143, 0.3641, 0.5262], ["H", "8j", 0.1919, 0.1608, 0.732], ["Cl", "4i", 0.3116, 0, 0.1017]], "relaxed_in": "r²SCAN+rVV10", "starting_structure": "a measured one from the Crystallography Open Database"}, "values": {"sites": {"Cu": {"Vzz_1e21_V_per_m2": -5.46, "asymmetry": 0.0, "Vzz_axis": "at 90° to its shortest bond (to N)", "isotope": "63Cu", "quadrupole_coupling_size_MHz": 29.1, "highest_NQR_line_MHz": 14.5}, "C1": {"Vzz_1e21_V_per_m2": -1.97, "asymmetry": 0.07}, "C2": {"Vzz_1e21_V_per_m2": -1.66, "asymmetry": 0.44}, "C3": {"Vzz_1e21_V_per_m2": -2.37, "asymmetry": 0.48}, "O1": {"Vzz_1e21_V_per_m2": 19.8, "asymmetry": 0.02, "isotope": "17O", "quadrupole_coupling_size_MHz": 12.3, "highest_NQR_line_MHz": 3.68}, "O2": {"Vzz_1e21_V_per_m2": 19.5, "asymmetry": 0.03, "isotope": "17O", "quadrupole_coupling_size_MHz": 12.1, "highest_NQR_line_MHz": 3.62}, "O3": {"Vzz_1e21_V_per_m2": 19.3, "asymmetry": 0.03, "isotope": "17O", "quadrupole_coupling_size_MHz": 11.9, "highest_NQR_line_MHz": 3.57}, "N1": {"Vzz_1e21_V_per_m2": -3.79, "asymmetry": 0.93, "isotope": "14N", "quadrupole_coupling_size_MHz": 1.87, "highest_NQR_line_MHz": 1.84}, "N2": {"Vzz_1e21_V_per_m2": -3.96, "asymmetry": 0.45, "isotope": "14N", "quadrupole_coupling_size_MHz": 1.96, "highest_NQR_line_MHz": 1.69}, "H1": {"Vzz_1e21_V_per_m2": 2.89, "asymmetry": 0.11, "isotope": "2H", "quadrupole_coupling_size_MHz": 0.2, "highest_NQR_line_MHz": 0.156}, "H2": {"Vzz_1e21_V_per_m2": 3.18, "asymmetry": 0.14, "isotope": "2H", "quadrupole_coupling_size_MHz": 0.22, "highest_NQR_line_MHz": 0.172}, "H3": {"Vzz_1e21_V_per_m2": 2.86, "asymmetry": 0.1, "isotope": "2H", "quadrupole_coupling_size_MHz": 0.198, "highest_NQR_line_MHz": 0.153}, "Cl": {"Vzz_1e21_V_per_m2": 1.18, "asymmetry": 0.32, "isotope": "35Cl", "quadrupole_coupling_size_MHz": 2.33, "highest_NQR_line_MHz": 1.19}}}, "ground_state": {"method": "r²SCAN+rVV10", "program": "dft", "energy_above_hull_meV_per_atom": 543, "magnetic_order": "ferromagnetic", "kind_of_order_is_decided_in_this_method": false}, "notes_on_the_results": {"notes": ["By Löwdin's projections, Cu's d orbitals hold 9.31 electrons, and dxy + dx²−y² − (dxz + dyz)/2 − dz² is −0.56, with z along the axis of Vzz. These counts move charge from anions to cations, so they compare only between sites with like neighbours, and to about 0.03 electron. A positive imbalance makes Vzz more positive, but uneven p orbitals, which aren't counted, often outweigh it.", "Where the asymmetry is near 1, Vzz's sign and axis say little.", "The remaining notes are on the crystal's structure and ground state.", "The crystal's relaxation moved far from the starting structure.", "Its volume ends 7% smaller than in the measured structure from which it began. The calculation leaves out thermal and zero-point expansion.", "The magnetic order is undecided, since the lowest states are too close to rank with confidence. The spins lie 7.4 Å or more apart and hardly couple, so they would be paramagnetic at all but the lowest temperatures."]}, "run_times": {"this_property": ["r²SCAN+rVV10 single point with electric field gradients (43 atoms, 96 k-points, spin-polarised): 54 s on 16 vCPUs (AMD EPYC).", "r²SCAN+rVV10 single point (43 atoms, 96 k-points, spin-polarised): 71 s on 16 vCPUs (AMD EPYC).", "Together these used 33 vCPU-minutes."]}}